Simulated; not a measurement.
{"material": "amorphous Hf₂La₂O₇ on GaN", "family": "amorphous insulators on GaN and silicon carbide", "design": {"channel": "GaN", "host": "Hf", "guest": "La", "share": 0.5, "nitrogen": 0}, "what": "one periodic stack of amorphous Hf₂La₂O₇ and GaN(0001), with two interfaces", "formula": "Ga120Hf18La18H18N120O72", "method": "Quenched from the melt with the learned potential PET-MAD, and partly relaxed in r²SCAN with the channel's inner planes held. The barriers use this stack's line-up, HSE06 edges for the channel, and dielectric-dependent PBE0 edges for the vibrating glass. The channel is two mirrored halves, whose backs are capped with hydrogen and face each other across a gap.", "check_against_measurements": {"summary": "Barriers for holes were compared with 18 photoemission values from three groups, mostly of simple oxides on GaN. A change of insulator within one group's values was 0.63 eV off, against 1.03 eV for predicting no change, but among the metal oxides alone it was hardly better than predicting no change. Barriers for electrons failed the same check (1.6 eV off, no better than no change), and oxynitrides, the interface's own dipole and the other properties are unchecked.", "properties": {"barrier for holes": {"bar": "missed, with an error in a change of 0.63 eV, where 0.5 was allowed and predicting no change gives 1.03", "least_change_taken_as_resolved": "0.65 eV"}}, "failed": {"barrier for electrons": "an error in a change of 1.63 eV, against a bar of 0.50 and 1.60 for predicting no change"}}, "known_limit": "Against 12 measured cases on GaN and SiC, ten of this method's conduction edges were within about 0.8 eV, as often high as low. MgO's was about 3 eV too low, and that of an oxide of Al and Ti 1.5 eV too high. So a change in the barrier for electrons between insulators was no better than predicting none.", "caveats": ["By our own rule, a cell is partly crystallised if its cations' strongest Bragg peak is over half a perfect crystal's. Glassy ones have 0.15 to 0.4 of it, and some lie between.", "The hybrid's gaps of these glasses can miss those of real films by about 2 eV either way. Silica's is 9.9 eV against a measured 8.9 (Afanas'ev and Stesmans, 2000), and MgO's barriers on GaN are 2.3 eV for holes and 0.1 for electrons, against a measured 1.2 and 2.8 (Supardan and colleagues, 2019)."], "against_photoemission": "This very pair wasn't compared. In the check's HfO₂ on GaN, the barrier for holes is 0.31 eV above the median of 2 series of measurements (whose values span 1.3 eV). In the check's La₂O₃ on GaN, the barrier for holes is 0.97 eV below one group's measured value. This design may miss by another amount.", "quench_ps": 13.8, "partly_crystallised": false, "strongest_bragg_peak_of_the_cations": 0.234, "barriers_ev": {"electrons": 2.447, "holes": 0.163}, "r2scan_gap_at_one_k_point_ev": 1.906, "largest_force_left_ev_angstrom": 0.149, "structure_from_learned_potential": {"lattice_angstrom": [[9.567, 5.524, 0.0], [-9.567, 5.524, 0.0], [0.0, 0.0, 46.28]], "sites_fractional": [["Ga", 0.0061, 0.5071, 0.6093], ["Ga", 0.1669, 0.8328, 0.605], ["Ga", 0.9916, 0.9929, 0.6084], ["Ga", 0.1647, 0.3305, 0.6096], ["Ga", 0.3295, 0.6589, 0.6046], ["Ga", 0.3326, 0.1708, 0.6064], ["Ga", 0.5007, 0.5001, 0.6066], ["Ga", 0.6678, 0.8378, 0.6041], ["Ga", 0.4998, 0.9995, 0.5987], ["Ga", 0.6694, 0.3379, 0.6051], ["Ga", 0.8348, 0.6681, 0.5947], ["Ga", 0.8377, 0.1665, 0.6086], ["N", 0.1679, 0.6681, 0.5915], ["N", 0.3339, 0.0033, 0.5923], ["N", 0.1607, 0.1602, 0.5937], ["N", 0.3328, 0.4936, 0.5921], ["N", 0.4963, 0.8307, 0.5912], ["N", 0.501, 0.3346, 0.592], ["N", 0.6661, 0.668, 0.5912], ["N", 0.8345, 0.0023, 0.5916], ["N", 0.6692, 0.1682, 0.5935], ["N", 0.8381, 0.5011, 0.5914], ["N", 0.0029, 0.8355, 0.5909], ["N", 0.999, 0.337, 0.594], ["Ga", 0.1661, 0.6659, 0.5499], ["Ga", 0.3321, 0.001, 0.5493], ["Ga", 0.1653, 0.1665, 0.5512], ["Ga", 0.3322, 0.4976, 0.5503], ["Ga", 0.4989, 0.8313, 0.5488], ["Ga", 0.4995, 0.3335, 0.5501], ["Ga", 0.6634, 0.6662, 0.5486], ["Ga", 0.8348, 0.0014, 0.5501], ["Ga", 0.6696, 0.1683, 0.5497], ["Ga", 0.8351, 0.4975, 0.5488], ["Ga", 0.0032, 0.8373, 0.5486], ["Ga", 0.0007, 0.3342, 0.5516], ["N", 0.0, 0.5, 0.5363], ["N", 0.1667, 0.8333, 0.5363], ["N", 0.0, 0.0, 0.5363], ["N", 0.1667, 0.3333, 0.5363], ["N", 0.3333, 0.6667, 0.5363], ["N", 0.3333, 0.1667, 0.5363], ["N", 0.5, 0.5, 0.5363], ["N", 0.6667, 0.8333, 0.5363], ["N", 0.5, 0.0, 0.5363], ["N", 0.6667, 0.3333, 0.5363], ["N", 0.8333, 0.6667, 0.5363], ["N", 0.8333, 0.1667, 0.5363], ["Ga", 0.0, 0.5, 0.494], ["Ga", 0.1667, 0.8333, 0.494], ["Ga", 0.0, 0.0, 0.494], ["Ga", 0.1667, 0.3333, 0.494], ["Ga", 0.3333, 0.6667, 0.494], ["Ga", 0.3333, 0.1667, 0.494], ["Ga", 0.5, 0.5, 0.494], ["Ga", 0.6667, 0.8333, 0.494], ["Ga", 0.5, 0.0, 0.494], ["Ga", 0.6667, 0.3333, 0.494], ["Ga", 0.8333, 0.6667, 0.494], ["Ga", 0.8333, 0.1667, 0.494], ["N", 0.1667, 0.6667, 0.4802], ["N", 0.3333, 1.0, 0.4802], ["N", 0.1667, 0.1667, 0.4802], ["N", 0.3333, 0.5, 0.4802], ["N", 0.5, 0.8333, 0.4802], ["N", 0.5, 0.3333, 0.4802], ["N", 0.6667, 0.6667, 0.4802], ["N", 0.8333, 1.0, 0.4802], ["N", 0.6667, 0.1667, 0.4802], ["N", 0.8333, 0.5, 0.4802], ["N", 0.0, 0.8333, 0.4802], ["N", 1.0, 0.3333, 0.4802], ["Ga", 0.1667, 0.6667, 0.4379], ["Ga", 0.3333, 1.0, 0.4379], ["Ga", 0.1667, 0.1667, 0.4379], ["Ga", 0.3333, 0.5, 0.4379], ["Ga", 0.5, 0.8333, 0.4379], ["Ga", 0.5, 0.3333, 0.4379], ["Ga", 0.6667, 0.6667, 0.4379], ["Ga", 0.8333, 1.0, 0.4379], ["Ga", 0.6667, 0.1667, 0.4379], ["Ga", 0.8333, 0.5, 0.4379], ["Ga", 0.0, 0.8333, 0.4379], ["Ga", 1.0, 0.3333, 0.4379], ["N", 0.0, 0.5, 0.4241], ["N", 0.1667, 0.8333, 0.4241], ["N", 0.0, 0.0, 0.4241], ["N", 0.1667, 0.3333, 0.4241], ["N", 0.3333, 0.6667, 0.4241], ["N", 0.3333, 0.1667, 0.4241], ["N", 0.5, 0.5, 0.4241], ["N", 0.6667, 0.8333, 0.4241], ["N", 0.5, 0.0, 0.4241], ["N", 0.6667, 0.3333, 0.4241], ["N", 0.8333, 0.6667, 0.4241], ["N", 0.8333, 0.1667, 0.4241], ["Ga", 0.0, 0.5, 0.3818], ["Ga", 0.1667, 0.8333, 0.3818], ["Ga", 0.0, 0.0, 0.3818], ["Ga", 0.1667, 0.3333, 0.3818], ["Ga", 0.3333, 0.6667, 0.3818], ["Ga", 0.3333, 0.1667, 0.3818], ["Ga", 0.5, 0.5, 0.3818], ["Ga", 0.6667, 0.8333, 0.3818], ["Ga", 0.5, 0.0, 0.3818], ["Ga", 0.6667, 0.3333, 0.3818], ["Ga", 0.8333, 0.6667, 0.3818], ["Ga", 0.8333, 0.1667, 0.3818], ["N", 0.1667, 0.6667, 0.368], ["N", 0.3333, 1.0, 0.368], ["N", 0.1667, 0.1667, 0.368], ["N", 0.3333, 0.5, 0.368], ["N", 0.5, 0.8333, 0.368], ["N", 0.5, 0.3333, 0.368], ["N", 0.6667, 0.6667, 0.368], ["N", 0.8333, 1.0, 0.368], ["N", 0.6667, 0.1667, 0.368], ["N", 0.8333, 0.5, 0.368], ["N", 0.0, 0.8333, 0.368], ["N", 1.0, 0.3333, 0.368], ["H", 0.3333, 1.0, 0.3459], ["H", 0.1667, 0.1667, 0.3459], ["H", 0.3333, 0.5, 0.3459], ["H", 0.5, 0.8333, 0.3459], ["H", 0.6667, 0.6667, 0.3459], ["H", 0.6667, 0.1667, 0.3459], ["H", 0.8333, 0.5, 0.3459], ["H", 0.0, 0.8333, 0.3459], ["H", 1.0, 0.3333, 0.3459], ["Ga", 0.9991, 0.4983, 0.0008], ["Ga", 0.1637, 0.8265, 0.9974], ["Ga", 0.0001, 0.9971, 0.0076], ["Ga", 0.1678, 0.3328, 0.9994], ["Ga", 0.3372, 0.6621, 0.9994], ["Ga", 0.336, 0.1628, 0.9991], ["Ga", 0.4952, 0.491, 0.0019], ["Ga", 0.6645, 0.8309, 0.0024], ["Ga", 0.4992, 0.9967, 0.9996], ["Ga", 0.6706, 0.3355, 0.0004], ["Ga", 0.8209, 0.6651, 0.0019], ["Ga", 0.8336, 0.1665, 0.999], ["N", 0.1695, 0.6644, 0.0131], ["N", 0.3301, 0.9944, 0.0126], ["N", 0.1691, 0.1648, 0.0132], ["N", 0.3305, 0.495, 0.0147], ["N", 0.4986, 0.833, 0.0144], ["N", 0.4999, 0.3275, 0.0144], ["N", 0.6552, 0.6623, 0.0162], ["N", 0.8335, 0.9994, 0.0141], ["N", 0.6671, 0.1647, 0.0133], ["N", 0.8333, 0.5026, 0.0144], ["N", 0.9986, 0.8289, 0.0137], ["N", 0.9998, 0.3292, 0.0135], ["Ga", 0.1676, 0.6666, 0.0555], ["Ga", 0.3328, 0.9989, 0.0554], ["Ga", 0.1693, 0.1688, 0.0567], ["Ga", 0.3331, 0.5002, 0.0564], ["Ga", 0.4989, 0.8331, 0.0563], ["Ga", 0.5004, 0.3327, 0.0564], ["Ga", 0.6649, 0.6659, 0.0574], ["Ga", 0.8319, 0.0004, 0.0571], ["Ga", 0.6665, 0.1663, 0.0558], ["Ga", 0.8333, 0.4998, 0.0564], ["Ga", 0.0005, 0.8309, 0.0568], ["Ga", 0.0001, 0.3329, 0.0558], ["N", 0.0, 0.5, 0.0699], ["N", 0.1667, 0.8333, 0.0699], ["N", 0.0, 0.0, 0.0699], ["N", 0.1667, 0.3333, 0.0699], ["N", 0.3333, 0.6667, 0.0699], ["N", 0.3333, 0.1667, 0.0699], ["N", 0.5, 0.5, 0.0699], ["N", 0.6667, 0.8333, 0.0699], ["N", 0.5, 0.0, 0.0699], ["N", 0.6667, 0.3333, 0.0699], ["N", 0.8333, 0.6667, 0.0699], ["N", 0.8333, 0.1667, 0.0699], ["Ga", 0.0, 0.5, 0.1122], ["Ga", 0.1667, 0.8333, 0.1122], ["Ga", 0.0, 0.0, 0.1122], ["Ga", 0.1667, 0.3333, 0.1122], ["Ga", 0.3333, 0.6667, 0.1122], ["Ga", 0.3333, 0.1667, 0.1122], ["Ga", 0.5, 0.5, 0.1122], ["Ga", 0.6667, 0.8333, 0.1122], ["Ga", 0.5, 0.0, 0.1122], ["Ga", 0.6667, 0.3333, 0.1122], ["Ga", 0.8333, 0.6667, 0.1122], ["Ga", 0.8333, 0.1667, 0.1122], ["N", 0.1667, 0.6667, 0.1261], ["N", 0.3333, 1.0, 0.1261], ["N", 0.1667, 0.1667, 0.1261], ["N", 0.3333, 0.5, 0.1261], ["N", 0.5, 0.8333, 0.1261], ["N", 0.5, 0.3333, 0.1261], ["N", 0.6667, 0.6667, 0.1261], ["N", 0.8333, 1.0, 0.1261], ["N", 0.6667, 0.1667, 0.1261], ["N", 0.8333, 0.5, 0.1261], ["N", 0.0, 0.8333, 0.1261], ["N", 1.0, 0.3333, 0.1261], ["Ga", 0.1667, 0.6667, 0.1684], ["Ga", 0.3333, 1.0, 0.1684], ["Ga", 0.1667, 0.1667, 0.1684], ["Ga", 0.3333, 0.5, 0.1684], ["Ga", 0.5, 0.8333, 0.1684], ["Ga", 0.5, 0.3333, 0.1684], ["Ga", 0.6667, 0.6667, 0.1684], ["Ga", 0.8333, 1.0, 0.1684], ["Ga", 0.6667, 0.1667, 0.1684], ["Ga", 0.8333, 0.5, 0.1684], ["Ga", 0.0, 0.8333, 0.1684], ["Ga", 1.0, 0.3333, 0.1684], ["N", 0.0, 0.5, 0.1822], ["N", 0.1667, 0.8333, 0.1822], ["N", 0.0, 0.0, 0.1822], ["N", 0.1667, 0.3333, 0.1822], ["N", 0.3333, 0.6667, 0.1822], ["N", 0.3333, 0.1667, 0.1822], ["N", 0.5, 0.5, 0.1822], ["N", 0.6667, 0.8333, 0.1822], ["N", 0.5, 0.0, 0.1822], ["N", 0.6667, 0.3333, 0.1822], ["N", 0.8333, 0.6667, 0.1822], ["N", 0.8333, 0.1667, 0.1822], ["Ga", 0.0, 0.5, 0.2245], ["Ga", 0.1667, 0.8333, 0.2245], ["Ga", 0.0, 0.0, 0.2245], ["Ga", 0.1667, 0.3333, 0.2245], ["Ga", 0.3333, 0.6667, 0.2245], ["Ga", 0.3333, 0.1667, 0.2245], ["Ga", 0.5, 0.5, 0.2245], ["Ga", 0.6667, 0.8333, 0.2245], ["Ga", 0.5, 0.0, 0.2245], ["Ga", 0.6667, 0.3333, 0.2245], ["Ga", 0.8333, 0.6667, 0.2245], ["Ga", 0.8333, 0.1667, 0.2245], ["N", 0.1667, 0.6667, 0.2383], ["N", 0.3333, 1.0, 0.2383], ["N", 0.1667, 0.1667, 0.2383], ["N", 0.3333, 0.5, 0.2383], ["N", 0.5, 0.8333, 0.2383], ["N", 0.5, 0.3333, 0.2383], ["N", 0.6667, 0.6667, 0.2383], ["N", 0.8333, 1.0, 0.2383], ["N", 0.6667, 0.1667, 0.2383], ["N", 0.8333, 0.5, 0.2383], ["N", 0.0, 0.8333, 0.2383], ["N", 1.0, 0.3333, 0.2383], ["H", 0.3333, 1.0, 0.2603], ["H", 0.1667, 0.1667, 0.2603], ["H", 0.3333, 0.5, 0.2603], ["H", 0.5, 0.8333, 0.2603], ["H", 0.6667, 0.6667, 0.2603], ["H", 0.6667, 0.1667, 0.2603], ["H", 0.8333, 0.5, 0.2603], ["H", 0.0, 0.8333, 0.2603], ["H", 1.0, 0.3333, 0.2603], ["O", 0.4026, 0.5063, 0.91], ["O", 0.9475, 0.7472, 0.8857], ["La", 0.0144, 0.3476, 0.6793], ["O", 0.4656, 0.2751, 0.909], ["La", 0.3302, 0.5873, 0.7434], ["O", 0.3895, 0.5434, 0.6996], ["O", 0.5061, 0.0012, 0.9587], ["O", 0.3162, 0.6318, 0.6435], ["O", 0.0826, 0.3233, 0.7268], ["O", 0.3734, 0.6639, 0.9601], ["O", 0.5963, 0.2219, 0.8503], ["La", 0.8103, 0.6375, 0.6665], ["O", 0.8499, 0.7318, 0.8022], ["O", 0.2512, 0.5929, 0.8579], ["La", 0.0064, 0.557, 0.867], ["La", 0.2492, 0.955, 0.7553], ["O", 0.8159, 0.5269, 0.7607], ["La", 0.6353, 0.4316, 0.8743], ["O", 0.6463, 0.4709, 0.6978], ["Hf", 0.8059, 0.8008, 0.8834], ["O", 0.5484, 0.2609, 0.7947], ["O", 0.1925, 0.0431, 0.7941], ["Hf", 0.9554, 0.3337, 0.7609], ["O", 0.0964, 0.5353, 0.7598], ["O", 0.1451, 0.3115, 0.6478], ["O", 0.8341, 0.1423, 0.6477], ["Hf", 0.7967, 0.9742, 0.6732], ["O", 0.2382, 0.1338, 0.7236], ["O", 0.2687, 0.8954, 0.6984], ["Hf", 0.6952, 0.9942, 0.934], ["O", 0.6941, 0.0234, 0.7019], ["Hf", 0.4932, 0.9792, 0.7058], ["La", 0.1707, 0.3947, 0.8231], ["Hf", 0.0154, 0.1405, 0.8753], ["O", 0.6493, 0.6598, 0.8594], ["O", 0.9828, 0.4829, 0.9619], ["Hf", 0.7251, 0.2868, 0.8134], ["O", 0.4459, 0.824, 0.7371], ["La", 0.303, 0.7762, 0.9302], ["O", 0.8019, 0.4881, 0.8317], ["La", 0.9034, 0.6197, 0.9353], ["O", 0.4387, 0.8216, 0.6766], ["La", 0.6225, 0.3192, 0.7421], ["O", 0.3556, 0.1722, 0.9587], ["O", 0.6749, 0.3365, 0.9605], ["Hf", 0.5276, 0.325, 0.669], ["O", 0.5408, 0.5673, 0.7597], ["O", 0.9404, 0.7119, 0.7046], ["O", 0.0572, 0.7447, 0.7624], ["La", 0.9572, 0.9822, 0.8033], ["Hf", 0.5358, 0.1876, 0.938], ["Hf", 0.3186, 0.7618, 0.8253], ["O", 0.6617, 0.8412, 0.9622], ["O", 0.6524, 0.8382, 0.6426], ["Hf", 0.0715, 0.1383, 0.7356], ["O", 0.336, 0.6149, 0.7988], ["O", 0.1553, 0.2122, 0.9071], ["O", 0.5093, 0.7834, 0.8415], ["La", 0.5987, 0.9797, 0.7747], ["O", 0.3698, 0.9228, 0.8553], ["O", 0.6962, 0.6444, 0.9133], ["Hf", 0.4954, 0.6673, 0.6696], ["O", 0.7027, 0.7623, 0.6903], ["O", 0.8365, 0.9938, 0.906], ["O", 0.4901, 0.0775, 0.7432], ["La", 0.7604, 0.7299, 0.7418], ["O", 0.1316, 0.1801, 0.8405], ["Hf", 0.9939, 0.5951, 0.7304], ["O", 0.8752, 0.3869, 0.7221], ["O", 0.0332, 0.2115, 0.7772], ["O", 0.148, 0.8052, 0.958], ["La", 0.583, 0.6411, 0.8068], ["Hf", 0.3247, 0.3156, 0.9326], ["O", 0.9471, 0.9297, 0.6462], ["O", 0.8333, 0.1514, 0.9586], ["O", 0.6878, 0.3816, 0.6436], ["Hf", 0.9395, 0.6201, 0.797], ["O", 0.179, 0.3263, 0.9596], ["Hf", 0.2267, 0.7275, 0.6696], ["O", 0.5307, 0.5219, 0.6462], ["O", 0.0217, 0.546, 0.6481], ["O", 0.6278, 0.1073, 0.911], ["O", 0.9473, 0.3983, 0.8045], ["O", 0.9896, 0.3014, 0.872], ["La", 0.3626, 0.1063, 0.827], ["O", 0.7135, 0.1004, 0.82], ["O", 0.5244, 0.1726, 0.6901], ["O", 0.3482, 0.1885, 0.646], ["La", 0.6102, 0.0144, 0.8627], ["O", 0.5424, 0.7942, 0.9082], ["O", 0.1095, 0.6952, 0.8238], ["La", 0.0202, 0.3572, 0.9297], ["O", 0.8144, 0.4446, 0.8987], ["O", 0.7762, 0.6744, 0.9647], ["Hf", 0.5621, 0.6522, 0.9404], ["O", 0.7476, 0.2277, 0.7689], ["O", 0.7053, 0.8499, 0.7805], ["Hf", 0.4395, 0.6165, 0.8711], ["O", 0.3803, 0.9218, 0.797], ["O", 0.17, 0.8429, 0.6443], ["O", 0.9823, 0.0757, 0.696], ["O", 0.9603, 0.9481, 0.7514], ["O", 0.8777, 0.9569, 0.8533], ["O", 0.14, 0.5973, 0.7021], ["La", 0.1652, 0.0203, 0.6764], ["O", 0.4014, 0.464, 0.8438], ["O", 0.1139, 0.5905, 0.9112], ["O", 0.4765, 0.4695, 0.9618]]}, "structure_after_r2scan": {"lattice_angstrom": [[9.567, 5.524, 0.0], [-9.567, 5.524, 0.0], [0.0, 0.0, 46.28]], "sites_fractional": [["Ga", 0.0056, 0.5083, 0.6094], ["Ga", 0.1671, 0.8334, 0.6053], ["Ga", 0.9907, 0.9924, 0.6087], ["Ga", 0.164, 0.3307, 0.6103], ["Ga", 0.3288, 0.6594, 0.6051], ["Ga", 0.3323, 0.1715, 0.6068], ["Ga", 0.5, 0.5007, 0.6069], ["Ga", 0.6673, 0.8384, 0.6047], ["Ga", 0.5, 0.9999, 0.5997], ["Ga", 0.6687, 0.3384, 0.6058], ["Ga", 0.8346, 0.6689, 0.5956], ["Ga", 0.8376, 0.1671, 0.6088], ["N", 0.1677, 0.6687, 0.5915], ["N", 0.3345, 0.0042, 0.5923], ["N", 0.1602, 0.1607, 0.5939], ["N", 0.3323, 0.4942, 0.5924], ["N", 0.4958, 0.8311, 0.5912], ["N", 0.5008, 0.3355, 0.5921], ["N", 0.6659, 0.6688, 0.5914], ["N", 0.834, 0.0025, 0.5917], ["N", 0.6689, 0.169, 0.5935], ["N", 0.837, 0.5016, 0.5916], ["N", 0.0028, 0.8356, 0.5909], ["N", 0.999, 0.3379, 0.5941], ["Ga", 0.1661, 0.666, 0.5502], ["Ga", 0.3324, 0.0012, 0.5497], ["Ga", 0.1651, 0.1666, 0.5516], ["Ga", 0.332, 0.4975, 0.5507], ["Ga", 0.4987, 0.8315, 0.5492], ["Ga", 0.4995, 0.3336, 0.5504], ["Ga", 0.6635, 0.6663, 0.549], ["Ga", 0.8348, 0.0015, 0.5504], ["Ga", 0.6694, 0.1683, 0.5502], ["Ga", 0.835, 0.4977, 0.5493], ["Ga", 0.0031, 0.8371, 0.5489], ["Ga", 0.0008, 0.3344, 0.5519], ["N", 0.0, 0.5, 0.5363], ["N", 0.1667, 0.8333, 0.5363], ["N", 0.0, 0.0, 0.5363], ["N", 0.1667, 0.3333, 0.5363], ["N", 0.3333, 0.6667, 0.5363], ["N", 0.3333, 0.1667, 0.5363], ["N", 0.5, 0.5, 0.5363], ["N", 0.6667, 0.8333, 0.5363], ["N", 0.5, 0.0, 0.5363], ["N", 0.6667, 0.3333, 0.5363], ["N", 0.8333, 0.6667, 0.5363], ["N", 0.8333, 0.1667, 0.5363], ["Ga", 0.0, 0.5, 0.494], ["Ga", 0.1667, 0.8333, 0.494], ["Ga", 0.0, 0.0, 0.494], ["Ga", 0.1667, 0.3333, 0.494], ["Ga", 0.3333, 0.6667, 0.494], ["Ga", 0.3333, 0.1667, 0.494], ["Ga", 0.5, 0.5, 0.494], ["Ga", 0.6667, 0.8333, 0.494], ["Ga", 0.5, 0.0, 0.494], ["Ga", 0.6667, 0.3333, 0.494], ["Ga", 0.8333, 0.6667, 0.494], ["Ga", 0.8333, 0.1667, 0.494], ["N", 0.1667, 0.6667, 0.4802], ["N", 0.3333, 1.0, 0.4802], ["N", 0.1667, 0.1667, 0.4802], ["N", 0.3333, 0.5, 0.4802], ["N", 0.5, 0.8333, 0.4802], ["N", 0.5, 0.3333, 0.4802], ["N", 0.6667, 0.6667, 0.4802], ["N", 0.8333, 1.0, 0.4802], ["N", 0.6667, 0.1667, 0.4802], ["N", 0.8333, 0.5, 0.4802], ["N", 0.0, 0.8333, 0.4802], ["N", 1.0, 0.3333, 0.4802], ["Ga", 0.1667, 0.6667, 0.4379], ["Ga", 0.3333, 1.0, 0.4379], ["Ga", 0.1667, 0.1667, 0.4379], ["Ga", 0.3333, 0.5, 0.4379], ["Ga", 0.5, 0.8333, 0.4379], ["Ga", 0.5, 0.3333, 0.4379], ["Ga", 0.6667, 0.6667, 0.4379], ["Ga", 0.8333, 1.0, 0.4379], ["Ga", 0.6667, 0.1667, 0.4379], ["Ga", 0.8333, 0.5, 0.4379], ["Ga", 0.0, 0.8333, 0.4379], ["Ga", 1.0, 0.3333, 0.4379], ["N", 0.0, 0.5, 0.4241], ["N", 0.1667, 0.8333, 0.4241], ["N", 0.0, 0.0, 0.4241], ["N", 0.1667, 0.3333, 0.4241], ["N", 0.3333, 0.6667, 0.4241], ["N", 0.3333, 0.1667, 0.4241], ["N", 0.5, 0.5, 0.4241], ["N", 0.6667, 0.8333, 0.4241], ["N", 0.5, 0.0, 0.4241], ["N", 0.6667, 0.3333, 0.4241], ["N", 0.8333, 0.6667, 0.4241], ["N", 0.8333, 0.1667, 0.4241], ["Ga", 0.0, 0.5, 0.3818], ["Ga", 0.1667, 0.8333, 0.3818], ["Ga", 0.0, 0.0, 0.3818], ["Ga", 0.1667, 0.3333, 0.3818], ["Ga", 0.3333, 0.6667, 0.3818], ["Ga", 0.3333, 0.1667, 0.3818], ["Ga", 0.5, 0.5, 0.3818], ["Ga", 0.6667, 0.8333, 0.3818], ["Ga", 0.5, 0.0, 0.3818], ["Ga", 0.6667, 0.3333, 0.3818], ["Ga", 0.8333, 0.6667, 0.3818], ["Ga", 0.8333, 0.1667, 0.3818], ["N", 0.1667, 0.6667, 0.368], ["N", 0.3333, 1.0, 0.368], ["N", 0.1667, 0.1667, 0.368], ["N", 0.3333, 0.5, 0.368], ["N", 0.5, 0.8333, 0.368], ["N", 0.5, 0.3333, 0.368], ["N", 0.6667, 0.6667, 0.368], ["N", 0.8333, 1.0, 0.368], ["N", 0.6667, 0.1667, 0.368], ["N", 0.8333, 0.5, 0.368], ["N", 0.0, 0.8333, 0.368], ["N", 1.0, 0.3333, 0.368], ["H", 0.3333, 1.0, 0.3459], ["H", 0.1667, 0.1667, 0.3459], ["H", 0.3333, 0.5, 0.3459], ["H", 0.5, 0.8333, 0.3459], ["H", 0.6667, 0.6667, 0.3459], ["H", 0.6667, 0.1667, 0.3459], ["H", 0.8333, 0.5, 0.3459], ["H", 0.0, 0.8333, 0.3459], ["H", 1.0, 0.3333, 0.3459], ["Ga", 0.9994, 0.5008, 0.0009], ["Ga", 0.1663, 0.8301, 0.9979], ["Ga", 0.9989, 0.9934, 0.0058], ["Ga", 0.1687, 0.3338, 0.9995], ["Ga", 0.3347, 0.6651, 0.9985], ["Ga", 0.336, 0.1641, 0.9992], ["Ga", 0.4961, 0.4936, 0.0007], ["Ga", 0.6655, 0.83, 0.0012], ["Ga", 0.5004, 0.9989, 0.9997], ["Ga", 0.671, 0.3377, 0.0007], ["Ga", 0.8329, 0.6731, 0.0024], ["Ga", 0.8349, 0.1681, 0.9995], ["N", 0.1695, 0.6661, 0.0135], ["N", 0.3333, 0.9979, 0.0131], ["N", 0.1677, 0.1643, 0.0129], ["N", 0.3322, 0.4987, 0.0142], ["N", 0.4997, 0.8335, 0.014], ["N", 0.4996, 0.3301, 0.0143], ["N", 0.6595, 0.6626, 0.015], ["N", 0.8336, 0.9989, 0.0137], ["N", 0.6687, 0.1673, 0.0136], ["N", 0.8337, 0.5041, 0.0148], ["N", 0.0075, 0.8346, 0.0162], ["N", 0.001, 0.3314, 0.0137], ["Ga", 0.1677, 0.6671, 0.0554], ["Ga", 0.333, 0.9993, 0.0553], ["Ga", 0.1685, 0.1679, 0.0561], ["Ga", 0.3334, 0.5008, 0.0558], ["Ga", 0.4989, 0.8331, 0.0558], ["Ga", 0.5002, 0.3332, 0.056], ["Ga", 0.6651, 0.6657, 0.0565], ["Ga", 0.8322, 0.0001, 0.0565], ["Ga", 0.6665, 0.1666, 0.0557], ["Ga", 0.8334, 0.5003, 0.0564], ["Ga", 0.0019, 0.8326, 0.0574], ["Ga", 0.0003, 0.3333, 0.0557], ["N", 0.0, 0.5, 0.0699], ["N", 0.1667, 0.8333, 0.0699], ["N", 0.0, 0.0, 0.0699], ["N", 0.1667, 0.3333, 0.0699], ["N", 0.3333, 0.6667, 0.0699], ["N", 0.3333, 0.1667, 0.0699], ["N", 0.5, 0.5, 0.0699], ["N", 0.6667, 0.8333, 0.0699], ["N", 0.5, 0.0, 0.0699], ["N", 0.6667, 0.3333, 0.0699], ["N", 0.8333, 0.6667, 0.0699], ["N", 0.8333, 0.1667, 0.0699], ["Ga", 0.0, 0.5, 0.1122], ["Ga", 0.1667, 0.8333, 0.1122], ["Ga", 0.0, 0.0, 0.1122], ["Ga", 0.1667, 0.3333, 0.1122], ["Ga", 0.3333, 0.6667, 0.1122], ["Ga", 0.3333, 0.1667, 0.1122], ["Ga", 0.5, 0.5, 0.1122], ["Ga", 0.6667, 0.8333, 0.1122], ["Ga", 0.5, 0.0, 0.1122], ["Ga", 0.6667, 0.3333, 0.1122], ["Ga", 0.8333, 0.6667, 0.1122], ["Ga", 0.8333, 0.1667, 0.1122], ["N", 0.1667, 0.6667, 0.1261], ["N", 0.3333, 1.0, 0.1261], ["N", 0.1667, 0.1667, 0.1261], ["N", 0.3333, 0.5, 0.1261], ["N", 0.5, 0.8333, 0.1261], ["N", 0.5, 0.3333, 0.1261], ["N", 0.6667, 0.6667, 0.1261], ["N", 0.8333, 1.0, 0.1261], ["N", 0.6667, 0.1667, 0.1261], ["N", 0.8333, 0.5, 0.1261], ["N", 0.0, 0.8333, 0.1261], ["N", 1.0, 0.3333, 0.1261], ["Ga", 0.1667, 0.6667, 0.1684], ["Ga", 0.3333, 1.0, 0.1684], ["Ga", 0.1667, 0.1667, 0.1684], ["Ga", 0.3333, 0.5, 0.1684], ["Ga", 0.5, 0.8333, 0.1684], ["Ga", 0.5, 0.3333, 0.1684], ["Ga", 0.6667, 0.6667, 0.1684], ["Ga", 0.8333, 1.0, 0.1684], ["Ga", 0.6667, 0.1667, 0.1684], ["Ga", 0.8333, 0.5, 0.1684], ["Ga", 0.0, 0.8333, 0.1684], ["Ga", 1.0, 0.3333, 0.1684], ["N", 0.0, 0.5, 0.1822], ["N", 0.1667, 0.8333, 0.1822], ["N", 0.0, 0.0, 0.1822], ["N", 0.1667, 0.3333, 0.1822], ["N", 0.3333, 0.6667, 0.1822], ["N", 0.3333, 0.1667, 0.1822], ["N", 0.5, 0.5, 0.1822], ["N", 0.6667, 0.8333, 0.1822], ["N", 0.5, 0.0, 0.1822], ["N", 0.6667, 0.3333, 0.1822], ["N", 0.8333, 0.6667, 0.1822], ["N", 0.8333, 0.1667, 0.1822], ["Ga", 0.0, 0.5, 0.2245], ["Ga", 0.1667, 0.8333, 0.2245], ["Ga", 0.0, 0.0, 0.2245], ["Ga", 0.1667, 0.3333, 0.2245], ["Ga", 0.3333, 0.6667, 0.2245], ["Ga", 0.3333, 0.1667, 0.2245], ["Ga", 0.5, 0.5, 0.2245], ["Ga", 0.6667, 0.8333, 0.2245], ["Ga", 0.5, 0.0, 0.2245], ["Ga", 0.6667, 0.3333, 0.2245], ["Ga", 0.8333, 0.6667, 0.2245], ["Ga", 0.8333, 0.1667, 0.2245], ["N", 0.1667, 0.6667, 0.2383], ["N", 0.3333, 1.0, 0.2383], ["N", 0.1667, 0.1667, 0.2383], ["N", 0.3333, 0.5, 0.2383], ["N", 0.5, 0.8333, 0.2383], ["N", 0.5, 0.3333, 0.2383], ["N", 0.6667, 0.6667, 0.2383], ["N", 0.8333, 1.0, 0.2383], ["N", 0.6667, 0.1667, 0.2383], ["N", 0.8333, 0.5, 0.2383], ["N", 0.0, 0.8333, 0.2383], ["N", 1.0, 0.3333, 0.2383], ["H", 0.3333, 1.0, 0.2603], ["H", 0.1667, 0.1667, 0.2603], ["H", 0.3333, 0.5, 0.2603], ["H", 0.5, 0.8333, 0.2603], ["H", 0.6667, 0.6667, 0.2603], ["H", 0.6667, 0.1667, 0.2603], ["H", 0.8333, 0.5, 0.2603], ["H", 0.0, 0.8333, 0.2603], ["H", 1.0, 0.3333, 0.2603], ["O", 0.3864, 0.5009, 0.9084], ["O", 0.9385, 0.7488, 0.8868], ["La", 0.006, 0.3513, 0.6792], ["O", 0.4605, 0.2765, 0.9089], ["La", 0.3321, 0.5938, 0.7437], ["O", 0.3879, 0.5407, 0.6997], ["O", 0.5087, 0.0115, 0.9593], ["O", 0.3138, 0.6344, 0.6437], ["O", 0.067, 0.319, 0.7254], ["O", 0.3561, 0.6688, 0.9588], ["O", 0.5941, 0.2244, 0.8505], ["La", 0.8093, 0.6411, 0.6674], ["O", 0.8473, 0.7425, 0.803], ["O", 0.2395, 0.5873, 0.8563], ["La", 0.994, 0.5421, 0.8663], ["La", 0.2421, 0.9672, 0.7571], ["O", 0.817, 0.5373, 0.761], ["La", 0.6284, 0.4344, 0.8736], ["O", 0.6429, 0.4739, 0.6981], ["Hf", 0.799, 0.8035, 0.885], ["O", 0.5445, 0.261, 0.7947], ["O", 0.1884, 0.0519, 0.7966], ["Hf", 0.9509, 0.3353, 0.7605], ["O", 0.0955, 0.5337, 0.76], ["O", 0.1419, 0.3126, 0.6483], ["O", 0.8326, 0.1446, 0.6476], ["Hf", 0.792, 0.9754, 0.6736], ["O", 0.2378, 0.144, 0.723], ["O", 0.2658, 0.8972, 0.6987], ["Hf", 0.692, 0.0015, 0.9354], ["O", 0.6915, 0.0294, 0.7012], ["Hf", 0.4892, 0.9821, 0.7063], ["La", 0.1727, 0.4019, 0.819], ["Hf", 0.0056, 0.1442, 0.8763], ["O", 0.6405, 0.6609, 0.8615], ["O", 0.9778, 0.4875, 0.9625], ["Hf", 0.7215, 0.2882, 0.8134], ["O", 0.4486, 0.8286, 0.7374], ["La", 0.2961, 0.7946, 0.9264], ["O", 0.7954, 0.4908, 0.8312], ["La", 0.9026, 0.6296, 0.9347], ["O", 0.4352, 0.8204, 0.6778], ["La", 0.6211, 0.3252, 0.7424], ["O", 0.3564, 0.1772, 0.959], ["O", 0.6731, 0.3457, 0.961], ["Hf", 0.5245, 0.3285, 0.6695], ["O", 0.5436, 0.5757, 0.7608], ["O", 0.9428, 0.7184, 0.7049], ["O", 0.0623, 0.7477, 0.7637], ["La", 0.9512, 0.995, 0.8043], ["Hf", 0.5383, 0.197, 0.9378], ["Hf", 0.3096, 0.7661, 0.8262], ["O", 0.6487, 0.8373, 0.9615], ["O", 0.6469, 0.8405, 0.6427], ["Hf", 0.0682, 0.1414, 0.7351], ["O", 0.3393, 0.6316, 0.7976], ["O", 0.1488, 0.2074, 0.9076], ["O", 0.5014, 0.7846, 0.8416], ["La", 0.588, 0.9828, 0.7759], ["O", 0.3619, 0.9203, 0.8577], ["O", 0.6914, 0.6641, 0.9175], ["Hf", 0.4921, 0.6674, 0.6702], ["O", 0.6979, 0.7654, 0.6905], ["O", 0.824, 0.9947, 0.9068], ["O", 0.4844, 0.0792, 0.7433], ["La", 0.7608, 0.7393, 0.7425], ["O", 0.117, 0.1926, 0.841], ["Hf", 0.9953, 0.6019, 0.7314], ["O", 0.8713, 0.3951, 0.7226], ["O", 0.0388, 0.2213, 0.7765], ["O", 0.1583, 0.8163, 0.9589], ["La", 0.585, 0.6547, 0.8074], ["Hf", 0.3192, 0.3132, 0.9321], ["O", 0.943, 0.9259, 0.646], ["O", 0.8331, 0.1549, 0.9594], ["O", 0.6846, 0.3812, 0.6441], ["Hf", 0.9338, 0.6297, 0.7981], ["O", 0.1787, 0.3269, 0.96], ["Hf", 0.2253, 0.7304, 0.6703], ["O", 0.5289, 0.5235, 0.6463], ["O", 0.0178, 0.5495, 0.6481], ["O", 0.6241, 0.1104, 0.9114], ["O", 0.9446, 0.3968, 0.8053], ["O", 0.9702, 0.2994, 0.8778], ["La", 0.3595, 0.1098, 0.8288], ["O", 0.7129, 0.1032, 0.8206], ["O", 0.5206, 0.176, 0.6904], ["O", 0.3464, 0.1902, 0.6461], ["La", 0.6083, 0.0154, 0.8635], ["O", 0.5182, 0.7941, 0.907], ["O", 0.1005, 0.6966, 0.8252], ["La", 0.0239, 0.3675, 0.9305], ["O", 0.8003, 0.445, 0.899], ["O", 0.8485, 0.7407, 0.967], ["Hf", 0.528, 0.6556, 0.9377], ["O", 0.7445, 0.2304, 0.7692], ["O", 0.7082, 0.8635, 0.7798], ["Hf", 0.4272, 0.6144, 0.8696], ["O", 0.3711, 0.9293, 0.7989], ["O", 0.1721, 0.8469, 0.6443], ["O", 0.9748, 0.0669, 0.6964], ["O", 0.9709, 0.9546, 0.7525], ["O", 0.8706, 0.9601, 0.8546], ["O", 0.1374, 0.599, 0.7024], ["La", 0.1627, 0.0213, 0.6768], ["O", 0.3988, 0.4677, 0.8418], ["O", 0.1073, 0.5997, 0.9107], ["O", 0.4763, 0.4802, 0.9608]]}, "definitions": "The barrier for holes is the channel's valence edge less the insulator's, and that for electrons is the insulator's conduction edge less the channel's. By our own rule, the glass's valence edge passes over one filled level for every 20 anions, which in oxides usually puts it 0.2 to 0.7 eV under the highest, and with nitrogen can put it further. Its conduction edge passes over up to as many empty levels that are spread over fewer than ten atoms.", "run_times": ["r²SCAN and HSE06 on the channel's crystal (4 atoms): 11 s on 16 vCPUs (Intel Xeon).", "melt, quench and vibrations of the glass with PET-MAD, 6 runs (99 atoms): 818 to 2,254 s each on 4 vCPUs (AMD EPYC, Intel Xeon).", "r²SCAN relaxation of the glass in the DFT code, 6 runs (99 atoms): 129 to 934 s each on 16 vCPUs (AMD EPYC, Intel Xeon).", "levels of the glass in the DFT code, once with HSE06 and twice with dielectric-dependent PBE0, 6 runs (99 atoms): 466 to 1,230 s each on 16 vCPUs (AMD EPYC, Intel Xeon).", "melt and quench of the insulator on the channel with PET-MAD, 10 runs (276 atoms): 660 to 1,220 s each on 16 vCPUs (AMD EPYC, Intel Xeon).", "r²SCAN relaxation of the stack in the DFT code, 10 runs (366 atoms): 418 to 2,090 s each on 16 vCPUs (AMD EPYC, Intel Xeon)."]}